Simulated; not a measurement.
{"formula": "CuHg2InS4", "space_group": "Pmn2_1", "property": "Seebeck coefficient against doping and temperature", "of": {"carriers": "holes"}, "method": {"name": "Boltzmann equation at a constant relaxation time, on HSE06's bands with spin–orbit coupling, as our own script fitted them to its levels and r²SCAN's", "program": "The DFT code and BoltzTraP2 26.3.1", "known_error": "In our tests on five undoped semimetals at 300 K, it had the wrong sign in two, and missed the measured coefficients by 8 to 79 μV/K, while it gave another, Fe₂VAl, a false gap of about 1 eV. In later tests with the DFT code on ScAs and WSi₂, whose bands overlap by over 1 eV, it had the right signs, and missed their small coefficients by up to 7 μV/K. In our tests on 16 doped crystals with gaps under 1 eV in r²SCAN, it missed 66 measured coefficients by 20 μV/K in the median, and nine in ten by under 70. Our checks add no k-points between the lines that a note describes, so a value can occasionally be off by several times what they show, above all where many bands cross near an edge, as in a supercell."}, "notes": ["Each mass is that of one parabolic band with as many holes and the same conductivity or Seebeck coefficient. Those are of the holes alone, and count the undoped crystal's own among them.", "The values without an axis are for grains of all orientations side by side.", "While one sign of carrier conducts, the coefficient depends on how the relaxation time changes with energy, and not on its length. The second set of values has scattering in proportion to the density of states, which in doped crystals missed measurements by more, nearly always falling short, and sometimes had the wrong sign.", "The highest power factor is sought among the dopings of 10¹⁷ to 10²¹ per cm³ that give the coefficient the carriers' own sign, and leave the Fermi level within 0.5 eV of the gap.", "Doping only moves the Fermi level in the static crystal's bands, which is crude at 10²¹ per cm³. Phonon drag and polarons are left out, and whether the crystal can be so doped or so heated isn't calculated.", "The remaining notes are on the crystal's structure and ground state.", "r²SCAN puts Cu's and Ag's filled d levels too high, so such a compound's gap is typically 0.6 to 1.1 eV too narrow, and can close."], "caution": "Some of these results are doubtful; see the notes after them.", "values": {"net_doping_per_cm3": [1e+18, 1e+19, 1e+20, 1e+21], "seebeck_coefficient_microvolt_per_K": {"300 K": [561, 365, 186, 61], "600 K": [663, 470, 277, 112], "900 K": [null, 511, 329, 148]}, "seebeck_coefficient_with_scattering_by_density_of_states_microvolt_per_K": {"300 K": [null, null, 122, 32], "600 K": [361, 388, 207, 65], "900 K": [-458, null, 252, 94]}, "seebeck_coefficient_by_axis_microvolt_per_K": {"a": {"300 K": [null, null, 177, 60], "600 K": [654, 460, 269, 107], "900 K": [null, 503, 322, 142]}, "b": {"300 K": [null, null, 187, 60], "600 K": [663, 469, 275, 109], "900 K": [null, 508, 325, 143]}, "c": {"300 K": [574, 378, 194, 65], "600 K": [674, 480, 287, 120], "900 K": [77, 521, 340, 159]}}, "conductivity_over_relaxation_time_1e18_per_ohm_m_s": {"300 K": [0.024, 0.24, 2.3, 22], "600 K": [0.023, 0.22, 2.2, 21], "900 K": [0.046, 0.21, 2.1, 19]}, "conductivity_over_relaxation_time_by_axis_1e18_per_ohm_m_s": {"a": {"300 K": [null, null, 2.5, 21], "600 K": [0.023, 0.23, 2.3, 20], "900 K": [0.044, 0.21, 2.0, 18]}, "b": {"300 K": [null, null, 2.4, 22], "600 K": [0.023, 0.23, 2.3, 21], "900 K": [0.045, 0.21, 2.1, 19]}, "c": {"300 K": [0.021, 0.21, 2.1, 22], "600 K": [0.022, 0.22, 2.2, 22], "900 K": [0.048, 0.21, 2.1, 21]}}, "undoped_seebeck_coefficient_microvolt_per_K": {"600 K": -504, "900 K": -329}, "undoped_seebeck_coefficient_with_scattering_by_density_of_states_microvolt_per_K": {"600 K": -583, "900 K": -372}, "undoped_seebeck_coefficient_by_axis_microvolt_per_K": {"a": {"600 K": null, "900 K": -324}, "b": {"600 K": -497, "900 K": -325}, "c": {"600 K": -519, "900 K": -337}}, "undoped_conductivity_over_relaxation_time_1e18_per_ohm_m_s": {"600 K": 0.004, "900 K": 0.079}, "undoped_conductivity_over_relaxation_time_by_axis_1e18_per_ohm_m_s": {"a": {"600 K": null, "900 K": 0.075}, "b": {"600 K": 0.0039, "900 K": 0.076}, "c": {"600 K": 0.0043, "900 K": 0.086}}, "undoped_carriers_of_each_sign_per_cm3": {"600 K": 1.5e+16, "900 K": 3.4e+17}, "fermi_level_below_the_valence_band_top_eV": {"300 K": [-0.09, -0.03, 0.04, 0.19], "600 K": [-0.26, -0.14, -0.01, 0.18], "900 K": [-0.44, -0.26, -0.08, 0.15]}, "conductivity_mass_in_electron_masses": {"300 K": [1.2, 1.2, 1.2, 1.3], "600 K": [1.3, 1.3, 1.3, 1.4], "900 K": [1.3, 1.3, 1.4, 1.5]}, "seebeck_mass_in_electron_masses": {"300 K": [1.7, 1.7, 1.8, 2.1], "600 K": [1.9, 1.9, 2.0, 2.1], "900 K": [null, 2.0, 2.0, 2.0]}, "highest_power_factor_over_relaxation_time_1e10_W_per_m_K2_s": {"300 K": 9.4, "600 K": 27, "900 K": null}, "doping_at_that_power_factor_per_cm3": {"300 K": 4e+20, "600 K": 7e+20, "900 K": null}, "seebeck_coefficient_at_that_power_factor_microvolt_per_K": {"300 K": 108, "600 K": 136, "900 K": null}, "gap_of_these_bands_eV": 0.73}, "structure": {"cell": {"a": 8.022, "b": 7.059, "c": 6.648}, "sites": [["Cu", "2a", 0, 0.1621, 0], ["Hg", "4b", 0.2488, 0.3318, 0.4942], ["In", "2a", 0, 0.8377, 0.4979], ["S", "2a", 0, 0.1577, 0.6538], ["S", "2a", 0, 0.8601, 0.1239], ["S", "4b", 0.2359, 0.3202, 0.1069]], "relaxed_in": "r²SCAN", "starting_structure": "a calculated one from the Alexandria database"}, "ground_state": {"method": "r²SCAN", "program": "dft", "energy_above_hull_meV_per_atom": 15, "magnetic_order": "none"}, "notes_on_the_results": {"notes": ["The bands are r²SCAN's, corrected by a fit to HSE06's own levels at 48 k-points. Near the edges the fit misses a point that is left out of it by about 12 meV, on average.", "The bands have a gap of 0.73 eV, against a gap of 0.01 eV in r²SCAN with spin–orbit coupling. HSE06 was made self-consistent on a thin k-mesh, which can widen a narrow gap by about 0.05 eV.", "Within 0.3 eV of their top, the valence bands have maxima at Γ (one valley) and at Γ (one valley, 0.02 eV lower).", "The sums count the calculated bands' states within 1.2 eV of the band edges, with BoltzTraP2's limit on the Fermi function's argument (fd._FD_XMAX) set to 60. For the second set, our script finds the mean squared velocity at each energy in bins of 0.005 meV, on up to eight randomly shifted k-meshes.", "BoltzTraP2 interpolated the bands from 484 k-points that symmetry leaves distinct, and misses further points near the edges by about 2 meV. The crystal's lattice planes lie up to 8.0 Å apart, so each k-point near a band edge was put on a line of 12 across the zone, at right angles to those planes. As a check, the sums were repeated with lines of half as many, and with a Fourier series that is smoother from one line to the next, each time with other random shifts. That changes the given tables of Seebeck coefficients and conductivities by 5% or less, with a coefficient's size taken as at least 86 μV/K and at most 500. Any that it changes by over 5%, or doesn't give, is null, as is an axis's coefficient wherever its conductivity is. So is any mass or power factor that rests on one, or itself changes by over 10%, or whose best doping isn't settled.", "If the real crystal has a gap, even HSE06 may leave it too narrow or closed, since the structure was relaxed without one, which can move the bonds that set it.", "The undoped crystal's own electrons and holes change the coefficient by 10 μV/K or more up to 10¹⁹ per cm³ at 900 K, and the second set's often at heavier doping and lower temperature too. Those values hang on the gap, and on giving electrons and holes the same relaxation time.", "The undoped values hang on the gap, and the coefficient above all on the assumption that electrons and holes have the same relaxation time. At 600 K they hold only for a perfect crystal, since a real one's defects can outnumber so few carriers. At 300 K so few carriers cross the gap that they aren't given."]}, "run_times": {"this_property": ["r²SCAN+SOC single point with band energies, 13 runs (16 atoms, 150 k-points): from 61 s (bands at 6 k-points) to 5.8 min (bands at 73 k-points) on 16 vCPUs, summing to 32 min.", "Gaussian-process model of a hybrid's correction to the bands, 4 runs: 1 to 2 s each on 4 vCPUs, summing to 6 s.", "HSE06+SOC single point with band energies, 6 runs (16 atoms, 12 k-points, light settings): from 1.7 min (bands at 6 k-points) to 4.0 min (bands at 9 k-points) on 32 vCPUs (AMD EPYC), summing to 17 min.", "BoltzTraP2, band interpolation and Boltzmann transport, 3 runs (16 atoms, 16 bands): from 20 s (484 irreducible k-points) to 32 s (363 irreducible k-points) on 4 vCPUs (AMD EPYC), summing to 83 s.", "BoltzTraP2, band interpolation and search for valleys (16 atoms, 16 bands, 129 irreducible k-points): 9 s on 4 vCPUs (AMD EPYC).", "Together these used 18 vCPU-hours."]}}